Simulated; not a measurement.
{"formula": "C12H14Fe2N4O4S2", "space_group": "P-1", "property": "relaxed structure and formation energy", "method": {"name": "r²SCAN+rVV10", "program": "dft", "known_error": "On molecular and organic crystals with hydrogen in our tests, none with a Hubbard U, it put 14 formation energies 0.1 eV per atom below their measured enthalpies, and made volumes 5% too small, on average. Its competing phases and elements may have used any of our builds. Put on one zero, their energies agreed within 0.13 meV per atom in nine of ten, but about one magnetic run in fifty ended in another state."}, "notes": ["The hull is built from a list of measured and predicted phases of these elements, in the same method. Most of those were relaxed by a learned potential and then loosely by DFT, which in a few left the potential's cell as it was.", "In our tests the cohesive energies of 22 transition metals missed by 0.4 eV per atom on average, and a compound carries its elements' errors in proportion.", "The formation energy leaves out zero-point energy, which matters with so much hydrogen.", "The cohesive energy is relative to free atoms, and not to free molecules.", "An organic compound can lie far above the hull and still keep, since its bonds change only over high barriers.", "The groups are judged by their atoms' distances, and leave out bonds to metals.", "A label such as Fe1 counts that element's sites, in the structure's order.", "Our list of phases has no other structure of this formula, so none was compared.", "In a crystal of molecules, the gap in r²SCAN+rVV10 was typically 35 to 45% narrower than by G₀W₀ in our tests."], "values": {"formation_energy_eV_per_atom": -0.201, "energy_above_hull_meV_per_atom": 306, "cohesive_energy_eV_per_atom": 4.72, "band_gap_eV": 2.04, "gap_is_direct": false, "least_direct_gap_eV": 2.05, "density_g_per_cm3": 1.87, "volume_Å3_per_atom": 10.61, "magnetic_order": "none", "covalent_groups_of_non_metals_per_formula_unit": {"C5H8N2": 1, "CO": 3, "CN": 1, "C3H6S2": 1, "NO": 1}, "dimensions_of_bonding": 0, "is_polar": false, "nearest_neighbours_Å": {"C–H": 1.08, "C–O": 1.15, "O–N": 1.16, "C–N": 1.17, "Fe–N": 1.62, "Fe–C": 1.76, "C–S": 1.82}, "neighbours": {"Fe1": "1 N at 1.62 Å, 2 C at 1.90 and 1.98 Å, 2 S at 2.23 Å and 1 Fe at 2.54 Å", "Fe2": "3 C at 1.76 Å, 2 S at 2.25 and 2.26 Å and 1 Fe at 2.54 Å", "C1 and C11": "3 H at 1.08 to 1.09 Å and 1 N at 1.45 Å", "C2, C6 and C9": "1 O at 1.15 Å and 1 Fe at 1.76 Å (O–C–Fe 178°)", "C3": "1 N at 1.17 Å and 1 Fe at 1.90 Å (N–C–Fe 178°)", "C4 and C8": "2 H at 1.09 to 1.10 Å (107 to 108° apart), 1 C at 1.51 Å and 1 S at 1.82 to 1.83 Å (C–C–S 116 to 118°)", "C5": "2 N at 1.36 Å (104° apart) and 1 Fe at 1.98 Å", "C7": "2 H at 1.09 and 1.10 Å (106° apart) and 2 C at 1.51 Å (C–C–C 113°)", "C10 and C12": "1 H at 1.08 Å, 1 C at 1.35 Å and 1 N at 1.38 Å (C–C–N 107°)", "O1, O3 and O4": "1 C at 1.15 Å", "O2": "1 N at 1.16 Å", "N1": "1 O at 1.16 Å and 1 Fe at 1.62 Å (O–N–Fe 165°)", "N2": "1 C at 1.17 Å", "N3 and N4": "3 C at 1.36 to 1.45 Å", "H1, H2, H3, H4, H5, H6, H7, H8, H9, H10, H11, H12, H13 and H14": "1 C at 1.08 to 1.10 Å", "S1 and S2": "1 C at 1.82 to 1.83 Å and 2 Fe at 2.23 to 2.26 Å"}, "lowest_mixture_of_other_formulas": [{"formula": "NH4CH2O2N", "space_group": "Ibam", "share_of_atoms": 0.314, "formation_energy_eV_per_atom": -0.731, "structure_is_from": "the Materials Project"}, {"formula": "C", "share_of_atoms": 0.287}, {"formula": "NH4FeS2", "space_group": "C2/m", "share_of_atoms": 0.21, "formation_energy_eV_per_atom": -0.474, "structure_is_from": "our own calculations"}, {"formula": "NH3·H2O", "space_group": "Pbca", "share_of_atoms": 0.092, "formation_energy_eV_per_atom": -0.675}, {"formula": "Fe3O4", "space_group": "Fd-3m", "share_of_atoms": 0.061, "formation_energy_eV_per_atom": -1.677, "structure_is_from": "the Materials Project"}, {"formula": "NH3", "space_group": "P2_13", "share_of_atoms": 0.035, "formation_energy_eV_per_atom": -0.365, "structure_is_from": "the Materials Project"}], "energy_above_that_mixture_meV_per_atom": 306}, "structure": {"cell": {"a": 8.175, "b": 8.575, "c": 12.99, "alpha": 90.91, "beta": 90.01, "gamma": 117.69}, "sites": [["Fe", "2i", 0.0396, 0.3702, 0.3058], ["Fe", "2i", 0.1483, 0.3003, 0.1366], ["C", "2i", 0.0376, 0.7551, 0.3575], ["C", "2i", 0.0989, 0.2247, 0.008], ["C", "2i", 0.1503, 0.2663, 0.391], ["C", "2i", 0.2239, 0.6229, 0.8857], ["C", "2i", 0.2411, 0.6075, 0.3427], ["C", "2i", 0.2502, 0.169, 0.1749], ["C", "2i", 0.304, 0.8122, 0.9228], ["C", "2i", 0.3124, 0.9367, 0.8393], ["C", "2i", 0.3608, 0.4882, 0.1177], ["C", "2i", 0.3743, 0.8953, 0.3909], ["C", "2i", 0.4657, 0.4238, 0.6512], ["C", "2i", 0.4916, 0.155, 0.611], ["O", "2i", 0.073, 0.1783, 0.9233], ["O", "2i", 0.2839, 0.6785, 0.6006], ["O", "2i", 0.311, 0.0783, 0.1989], ["O", "2i", 0.5001, 0.61, 0.1029], ["N", "2i", 0.1366, 0.6447, 0.6296], ["N", "2i", 0.2149, 0.1981, 0.442], ["N", "2i", 0.2127, 0.7497, 0.3622], ["N", "2i", 0.4254, 0.6697, 0.3591], ["H", "2i", 0.0218, 0.2813, 0.7197], ["H", "2i", 0.058, 0.3324, 0.5861], ["H", "2i", 0.0638, 0.8888, 0.3766], ["H", "2i", 0.2261, 0.8211, 0.989], ["H", "2i", 0.2289, 0.5401, 0.9469], ["H", "2i", 0.3012, 0.6097, 0.8202], ["H", "2i", 0.3641, 0.0708, 0.8699], ["H", "2i", 0.3481, 0.3479, 0.7006], ["H", "2i", 0.3467, 0.0865, 0.5917], ["H", "2i", 0.4055, 0.9407, 0.7779], ["H", "2i", 0.3763, 0.0191, 0.4097], ["H", "2i", 0.4452, 0.8539, 0.9505], ["H", "2i", 0.4148, 0.4354, 0.5757], ["H", "2i", 0.4498, 0.4462, 0.3158], ["S", "2i", 0.019, 0.4811, 0.1551], ["S", "2i", 0.0969, 0.8922, 0.7745]], "relaxed_in": "r²SCAN+rVV10", "before_relaxation": {"source": "a measured one from the Crystallography Open Database", "space_group": "P-1", "cell": {"a": 8.344, "b": 8.755, "c": 13.346, "alpha": 90.91, "beta": 90.56, "gamma": 118.1}, "sites": [["Fe", "2i", 0.0432, 0.3694, 0.3047], ["Fe", "2i", 0.15, 0.3034, 0.1374], ["C", "2i", 0.0433, 0.7535, 0.3563], ["C", "2i", 0.1014, 0.2258, 0.008], ["C", "2i", 0.1517, 0.2634, 0.3913], ["C", "2i", 0.2161, 0.6236, 0.885], ["C", "2i", 0.2436, 0.6073, 0.3434], ["C", "2i", 0.2585, 0.1772, 0.1759], ["C", "2i", 0.2975, 0.8113, 0.9207], ["C", "2i", 0.3049, 0.9321, 0.839], ["C", "2i", 0.3618, 0.4918, 0.117], ["C", "2i", 0.377, 0.8922, 0.3897], ["C", "2i", 0.4689, 0.4242, 0.6494], ["C", "2i", 0.493, 0.1573, 0.6115], ["O", "2i", 0.0735, 0.1796, 0.926], ["O", "2i", 0.2798, 0.6784, 0.6026], ["O", "2i", 0.3239, 0.094, 0.1997], ["O", "2i", 0.4965, 0.6123, 0.1016], ["N", "2i", 0.1351, 0.6472, 0.6311], ["N", "2i", 0.21, 0.195, 0.442], ["N", "2i", 0.2163, 0.7487, 0.3617], ["N", "2i", 0.4246, 0.6698, 0.3595], ["H", "2i", 0.0129, 0.2874, 0.7103], ["H", "2i", 0.0381, 0.3215, 0.5926], ["H", "2i", 0.0651, 0.8726, 0.3681], ["H", "2i", 0.2244, 0.8198, 0.9764], ["H", "2i", 0.2289, 0.5556, 0.9401], ["H", "2i", 0.2892, 0.6173, 0.8286], ["H", "2i", 0.3607, 0.0511, 0.8682], ["H", "2i", 0.3652, 0.3605, 0.6928], ["H", "2i", 0.3679, 0.0866, 0.5953], ["H", "2i", 0.3877, 0.9302, 0.7869], ["H", "2i", 0.3928, 0.0043, 0.4065], ["H", "2i", 0.4221, 0.8492, 0.9471], ["H", "2i", 0.4249, 0.4346, 0.5829], ["H", "2i", 0.4541, 0.46, 0.3214], ["S", "2i", 0.0231, 0.481, 0.1561], ["S", "2i", 0.0908, 0.89, 0.7768]]}}, "measured": ["Measured at 110 K: a = 8.344 Å, b = 8.755 Å, c = 13.346 Å, α = 90.91°, β = 90.56° and γ = 118.10° (Bethel et al., Inorganic chemistry, 2015; COD 4346026). The relaxed volume is 6.2% smaller. In the measured cell, the relaxed fractional coordinates put every atom but H within 0.13 Å of its measured place, and every H within 0.24 Å. A measured place of H is often rough, above all where it was found with X-rays, which hardly see H and put it too near the atom that it is bonded to."], "notes_on_the_results": {"notes": ["DFT reaches this structure both by itself and after a learned potential has taken the relaxation's first steps. No distortion of lower symmetry was looked for, except any that an order of spins or orbitals brings, so the crystal may be unstable against one.", "Its volume ends 6% smaller than in the measured structure from which it began. The calculation leaves out thermal and zero-point expansion.", "The strongest bonds, judged by their lengths, form separate Fe₂C₁₂O₄N₄H₁₄S₂ groups, and the shortest contact between those is H–H at 2.38 Å. Between atoms other than H it is O–O at 3.12 Å.", "The formation energy is relative to ferromagnetic bcc Fe, graphite, O₂ molecules, N₂ molecules, H₂ molecules and orthorhombic S₈.", "No moments survive from a start with parallel spins.", "The band gap is indirect, from the zone-boundary point k = (0.5, −0.5, 0) to Γ. The least direct gap lies at Γ. Here k is in the reciprocal axes of the conventional cell."]}, "run_times": {"relaxation_and_ground_state": ["The learned potential PET-OMat, first guess at the structure, which DFT may not use (76 atoms): 47 s on 4 vCPUs (Intel Xeon).", "r²SCAN+rVV10 single point (76 atoms, 12 k-points, spin-polarised): 2.6 min on 16 vCPUs (Intel Xeon).", "r²SCAN+rVV10 relaxation, 5 runs (76 atoms): from 21 s (18 k-points, 2 steps) to 4.5 min (12 k-points, spin-polarised, 18 steps) on 16 vCPUs (Intel Xeon), summing to 9.1 min.", "r²SCAN+rVV10 single point (76 atoms, 18 k-points, spin-polarised): 38 s on 16 vCPUs (Intel Xeon).", "r²SCAN+rVV10 single point with band energies, 2 runs (76 atoms, 18 k-points): 33 s (bands at 30 k-points) and 74 s (bands at 95 k-points) on 16 vCPUs (Intel Xeon).", "Together these used 3.8 vCPU-hours."]}}